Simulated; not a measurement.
{"step": "Ru(cymene)(chd)* + O* → Ru(chd)* + cyclo[C(CH(CH3)2)CHCHC(CH3)(O)CHCH]*", "covered_by": "O*, 10 in the cell, or 5.9 a nm²", "abbreviations": {"cymene": "p-cymene, C10H14", "chd": "1,3-cyclohexadiene, C6H8"}, "face": "Ru(10-15)", "about": "Part of a network of reactions for the thermal atomic layer deposition of Ru on itself. The slab was cut from the crystal at rev-vdW-DF2's lattice (a = 2.711, c = 4.276 Å), and is 7.2 Å thick, with its lowest 50% of atoms held. It has narrow (0001) terraces, between steps of both close-packed sorts. In rev-vdW-DF2's tests of this slab with Cl, CO and an adatom, a finer k-mesh than the energies' moved an energy of adsorption by up to 0.01 eV (0.6%), a wider cell (where the site was the same) by 0.01 eV (0.6%), and more held layers by 0.13 eV (7.0%), where the percentages are of those energies' mean size.", "method": "Plane-wave PAW DFT in our DFT code. rev-vdW-DF2 made the structures and vibrations, from starts that learned potentials proposed, and r²SCAN+rVV10, optB88-vdW and RPBE are single points on those structures. optB88-vdW is close kin to rev-vdW-DF2, so their agreement shows little. RPBE has no dispersion, so it binds large fragments too weakly, to the slab and to each other. A star marks what is adsorbed. Energies are electronic, with no zero-point energy unless they say so. PET-MAD ran with D3 dispersion. The slab is Ru100, with its lowest 50 atoms held, in a cell of 1.69 nm² by 25 Å, with a dipole correction. Its k-mesh is 2×2 shifted for structures and 2×2 shifted for energies, which are extrapolated from a Gaussian smearing of 0.2 eV. Each energy had a search for lower electronic states. rev-vdW-DF2's also tested for a magnet, and the other methods have spin only where it found one. In a bond or a structure the slab's atoms are marked (s) and the layer's (l), and z is from the slab's highest atom under the layer alone. Atoms count as bonded within 1.22 times the sum of their covalent radii plus 0.1 Å, and hollows of different stacking aren't told apart. Wavenumbers are with the slab held still, so by the reduced mass the stretch of a bond to one of its atoms is too low, by up to about half where that atom is much the lighter. The layer is held still too, so the stretch of a heavy atom's bond to one of its light atoms can be several times too low. The layer's copies are spectators, and whatever the equation names is added to them. Every structure has that same count, which stay whole on the slab but are arranged anew, and its energy is taken against the layer alone, as its own search arranged it, which needn't be the lowest way. What is added can squeeze the spectators into the rest of a small cell, which can cost more than on a wide face at this coverage. Only a metal atom that is added, bare or in a complex, may bond to spectators, and not if one of its ligands is their like. Any other bond to one counts as another species, and so as another step. Whether such a layer would form, or last at a process's temperature, isn't tested here. Each reactant and product is at its lowest found, in a cell of its own with the whole layer. But Ru(cymene)(chd)* was sought by landing the free molecule, so a lower form may lie behind a barrier. A path may pass through such a form, and the values still count from the given one.", "the_layer_alone_in_rev-vdW-DF2": {"copies_by_their_bonds": {"O to 3 Ru": 8, "O to 2 Ru": 2}}, "search": "The learned potential PET-MAD began 32 scans, tried tops in 112 further arrangements of the spectators, and refined the lowest. A further search put DFT's top on the clean face among the spectators. Another search began from a low pose of Ru(cymene)(chd)* that DFT had relaxed. DFT tried only the lowest few paths, and a lower one may exist. Moves between sites, of the spectators too, are taken to be faster than the step.", "known_errors": ["Against 15 barriers of small molecules on Ru, Rh, Ir and NiAl, derived from measurements (three are those of functionals that match molecular beams, one of them RPBE), the mean absolute error was 0.41 eV (46% of the mean size) in rev-vdW-DF2, 0.50 (55%) in r²SCAN+rVV10, 0.35 (39%) in optB88-vdW and 0.16 (18%) in RPBE. On average rev-vdW-DF2 put the 7 from the gas 0.56 eV (77%) too low, the 5 splittings on the surface 0.29 eV (31%) too low and the 3 recombinations 0.28 eV (22%) too high. In rev-vdW-DF2, 29 differences between them of over 0.2 eV (0.87 on average) were 58% off, and 86% had the right sign. So rev-vdW-DF2 missed our pass mark (0.2 eV and 25%, with differences under 50% off and 85% right in sign). RPBE met it. Trends between faces are barely tested. No measured case had a halogen, a precursor or a large ligand, or was on Mo or a silicide.", "In all 26 whole reactions that were checked against tabulated enthalpies (of metal halides, carbonyls and RuO₄), all four methods put the way from the gaseous precursor to the film too far uphill, by a mean 1.6 to 1.9 eV a molecule (47% to 57% of the mean size). Their spread doesn't show this error, and how it's shared among the steps is unknown.", "That check is of clean faces. Among spectators only two values were checked, water's binding among O on Ru and CO's barrier to burning among O on Rh (with 0.44 of a layer, against the measured 0.5), and the mean absolute error was 0.18 eV (20% of the mean size) in rev-vdW-DF2, 0.33 (37%) in r²SCAN+rVV10, 0.18 (21%) in optB88-vdW and 0.27 (30%) in RPBE. These are too few for a pass.", "A lower arrangement may exist. A fragment that is no step's reactant has seldom had such a start.", "Of 161 random states and tops on covered faces, a search twice as long from another seed found one lower by over 0.1 eV for 29 (18%), by 1.12 eV at most, and only a higher one for 25. It found one for 1 of the 2 that had none.", "In 14 random cases with no spin in the narrower cells, VASP's r²SCAN+rVV10 gave the saddles' heights over their two ends within 0.008 eV of this program's on average (1.0% of their mean size), and 0.04 eV at worst."], "outcome": "The top is a saddle that was converged on DFT's forces, with a negative curvature along its mode. DFT relaxations from its two sides gave the structures before and after it. Those could stop at 0.05 eV/Å, so either may be a shelf and no true minimum. It's the highest point of a path of several stages, not all of which DFT followed.", "top_above_the_reactants_eV": {"covered": {"rev-vdW-DF2": 2.16, "r²SCAN+rVV10": 2.28, "optB88-vdW": 2.13, "RPBE": 2.21, "range": "0.15 eV, 7% of their mean size (0.15 eV without RPBE)"}, "clean": {"r²SCAN+rVV10": 3.1, "optB88-vdW": 2.87, "RPBE": 3.2}}, "rates": {"about": "By transition-state theory, at kT/h over the highest in free energy of the top and the two sides, with no tunnelling, diffusion or count of equivalent paths. Where two fragments meet, a constant is per site, and is to be multiplied by both coverages. The adsorbate's atoms vibrate harmonically on a rigid slab, with imaginary modes and those under 50 cm⁻¹ raised to that, which understates the entropy of what is loosely bound. They leave out the layer's own vibrations and the entropy of its arrangements. The products apart have no energy here, so no rise to them is counted.", "°C": [200, 300, 400], "forward": {"rev-vdW-DF2_zero_point_change_to_the_top_eV": -0.05, "rev-vdW-DF2_prefactor_over_the_top_at_300_°C_per_s": "2.2e+13", "log10_rate_constant_per_s": {"rev-vdW-DF2": [-9.2, -5.2, -2.4], "r²SCAN+rVV10": [-10.5, -6.3, -3.3], "optB88-vdW": [-8.8, -4.9, -2.1], "RPBE": [-9.8, -5.7, -2.8], "range": [1.7, 1.4, 1.2], "range_without_RPBE": [1.7, 1.4, 1.2]}}}, "in_rev-vdW-DF2": {"apart": {"Ru(cymene)(chd)*": "Ru to 5 Ru; C to 1 Ru (×8); C to 2 Ru", "O*": "O to 3 Ru"}, "along_the_path": {"before": {"eV_against_the_top_on_the_structures_mesh": -1.5, "parting_Ru1–C22_Å": 2.22, "forming_C6–O40_Å": 2.93, "bonded": "Ru to 5 Ru; C to 1 Ru (×7); C to 2 Ru; H to 1 Ru; O to 3 Ru"}, "top": {"eV_against_the_top_on_the_structures_mesh": 0.0, "parting_Ru1–C22_Å": 2.59, "forming_C6–O40_Å": 1.86, "bonded": "Ru to 5 Ru; C to 1 Ru (×7); O to 2 Ru"}, "after": {"eV_against_the_top_on_the_structures_mesh": -0.44, "parting_Ru1–C22_Å": 2.59, "forming_C6–O40_Å": 1.47, "bonded": "Ru to 5 Ru; C to 1 Ru (×7); H to 1 Ru; O to 2 Ru"}}, "at_the_top": {"bonds_to_the_slab_Å": {"Ru1–Ru(s)": [2.54, 2.58, 2.6, 2.65, 2.71], "C7–Ru(s)": [2.23], "C9–Ru(s)": [2.42], "C11–Ru(s)": [2.18], "C22–Ru(s)": [2.4], "C24–Ru(s)": [2.19], "C28–Ru(s)": [2.36], "C30–Ru(s)": [2.17], "O40–Ru(s)": [1.98, 2.03]}, "own_bonds_Å": {"C2–C6": 1.5, "C6–C7": 1.48, "C7–C9": 1.45, "C9–C11": 1.43, "C11–C12": 1.52, "C12–C14": 1.52, "C12–C18": 1.54, "C11–C22": 1.44, "C6–C24": 1.47, "C22–C24": 1.48, "Ru1–C26": 2.24, "C26–C28": 1.48, "C28–C30": 1.43, "C30–C32": 1.51, "C32–C35": 1.53, "Ru1–C38": 2.24, "C26–C38": 1.42, "C35–C38": 1.5}, "bader_charge_e": -0.74, "bader_charges_e": {"Ru1": 0.21, "C2": 0.03, "C6": 0.14, "C7": -0.12, "C9": -0.14, "C11": -0.09, "C12": 0.08, "C14": 0.01, "C18": 0.03, "C22": -0.15, "C24": -0.12, "C26": -0.14, "C28": -0.15, "C30": -0.11, "C32": 0.04, "C35": 0.06, "C38": -0.11, "O40": -0.8}, "work_function_eV": {"the_layer_alone": 5.87, "with_it": 4.4}, "wavenumbers_cm-1": "454i 44 71 81 91 110 112 117 129 134 164 177 181 192 213 215 233 236 248 265 272 279 294 311 341 370 383 388 429 455 460 482 504 509 522 534 549 572 638 670 673 704 732 780 800 814 837 839 849 863 875 887 908 912 918 932 942 970 978 987 1006 1012 1047 1048 1056 1081 1099 1107 1119 1131 1145 1173 1182 1213 1238 1258 1266 1283 1283 1308 1317 1327 1348 1349 1350 1368 1372 1374 1390 1407 1411 1415 1424 1427 1430 1436 1448 1453 2575 2828 2877 2911 2917 2931 2966 2976 2976 2981 2984 2990 2991 2999 3005 3009 3015 3017 3021 3023 3028 3038", "to_the_nearest_spectators_Å": ["H8–O(l) 2.07", "H3–O(l) 2.15", "H29–O(l) 2.28"], "structure_Å": "Ru1 0.00 0.00 0.56; C2 5.32 1.39 2.79; H3 6.17 2.06 2.62; H4 5.68 0.35 2.82; H5 4.86 1.62 3.76; C6 4.27 1.55 1.73; C7 3.95 2.90 1.22; H8 4.76 3.63 1.31; C9 2.62 3.44 1.41; H10 2.53 4.54 1.52; C11 1.57 2.63 1.95; C12 0.48 3.30 2.78; H13 0.20 4.23 2.24; C14 -0.79 2.48 2.97; H15 -1.55 3.08 3.48; H16 -0.60 1.59 3.60; H17 -1.22 2.17 2.00; C18 1.08 3.71 4.13; H19 0.33 4.25 4.73; H20 1.39 2.82 4.70; H21 1.95 4.36 4.01; C22 1.82 1.21 1.95; H23 1.10 0.62 2.53; C24 3.15 0.59 1.77; H25 3.33 -0.29 2.40; C26 -1.44 -0.95 1.98; H27 -1.70 0.01 2.44; C28 -2.63 -1.82 1.82; H29 -3.57 -1.32 2.10; C30 -2.53 -3.21 2.12; H31 -3.43 -3.67 2.55; C32 -1.22 -3.74 2.66; H33 -1.23 -3.59 3.76; H34 -1.12 -4.83 2.49; C35 -0.01 -3.01 2.07; H36 0.93 -3.36 2.52; H37 0.11 -3.32 0.99; C38 -0.16 -1.52 2.20; H39 0.49 -1.07 2.96; O40 5.37 1.25 0.25; Ru(s) -0.56 1.18 -1.66; Ru(s) 0.68 -1.24 -1.62; Ru(s) -1.85 -1.05 -0.83; Ru(s) 1.29 2.20 -0.17; Ru(s) 2.60 -0.21 -0.19; Ru(s) 3.91 2.11 -0.87; Ru(s) -3.05 -3.29 0.02; Ru(s) 5.21 -0.33 -0.94; O(l) 6.32 4.97 1.32; O(l) 7.84 2.66 1.40; O(l) -5.09 0.14 1.23"}}, "notes": ["Some of the clean face's values are from a cell of another width."], "doubts": ["Some of these results are doubtful; see the notes after them."], "notes_on_the_results": {"doubts": ["Ru(cymene)(chd)* has a ring that lies on the surface, and holds its Ru by only one carbon, so it's well on the way to splitting.", "In rev-vdW-DF2 1 of 9 starts of Ru(cymene)(chd)* didn't stay as they were. The lowest of those became Ru(chd)* + cymene*, 0.35 eV above the given state, which may be short-lived.", "On PET-MAD 12 of 56 starts of Ru(cymene)(chd)* broke up, so it may split where it reaches the slab, as most of those starts put it in a ready hole in the layer. Its state is only the lowest that stayed whole.", "Ru(cymene)(chd)* on the clean face has a ring that lies on the slab, and holds its Ru by only one carbon, so it's well on the way to splitting.", "Past the top the new bond has formed, but the products are still joined. DFT didn't follow the rest of the way, so the barrier may be too low."]}, "run_times": ["a search for a fragment's layers with the learned potential PET-MAD (140 atoms): 4,876 s on 16 vCPUs (AMD EPYC).", "anneals by molecular dynamics, and relaxations with a learned potential, and not DFT (110 atoms): 48 s on one shared H100.", "relaxations with a learned potential, and not DFT (110 atoms): 1 s on one shared H100.", "rev-vdW-DF2 relaxation of a slab in our DFT code, 5 runs (110 atoms): 116 to 195 s each on 16 vCPUs (AMD EPYC).", "rev-vdW-DF2 single point on a slab in our DFT code, with a search for lower electronic states, 4 runs (110 to 150 atoms): 81 to 1,042 s each on 16 vCPUs (AMD EPYC, Intel Xeon).", "a search for a fragment's poses with the learned potential PET-MAD (139 atoms): 2,611 s on 16 vCPUs (AMD EPYC).", "a search for a step's saddles with the learned potential PET-MAD, 4 runs (140 to 150 atoms): 1,352 to 3,516 s each on 16 vCPUs (AMD EPYC, Intel Xeon).", "a search for a fragment's poses among spectators with the learned potential PET-MAD (149 atoms): 2,792 s on 16 vCPUs (AMD EPYC).", "rev-vdW-DF2 search for a saddle and its ends in our DFT code, with the learned potential PET-MAD choosing the steps, 7 runs (150 atoms): 727 to 5,788 s each on 16 vCPUs (AMD EPYC, Intel Xeon).", "r²SCAN+rVV10 single point on a slab in our DFT code, with a search for lower electronic states, 2 runs (110 to 150 atoms): 335 to 992 s each on 16 vCPUs (AMD EPYC, Intel Xeon).", "optB88-vdW single point on a slab in our DFT code, with a search for lower electronic states, 2 runs (110 to 150 atoms): 96 to 115 s each on 16 vCPUs (AMD EPYC, Intel Xeon).", "RPBE single point on a slab in our DFT code, with a search for lower electronic states, 2 runs (110 to 150 atoms): 61 to 115 s each on 16 vCPUs (AMD EPYC, Intel Xeon).", "rev-vdW-DF2 force constants of an adsorbate by finite differences in our DFT code, 7 runs (150 atoms): 1,324 to 2,170 s each on 16 vCPUs (AMD EPYC, Intel Xeon)."]}